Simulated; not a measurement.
{"material": "amorphous SiO₂/largely crystalline HfO₂ with an oxide layer of 50% Dy and 50% Sr", "family": "dipole layers between amorphous silica and largely crystalline hafnia", "design": {"dopant": "Dy", "codopant": "Sr", "share": 50}, "added_cations_1e14_per_cm2": {"Dy": 3.63, "Sr": 3.63}, "method": "Learned potentials made this structure. NEP89 quenched the two films, and PET-MAD relaxed them, and then, with every mass set to 25 u, melted the middle of the stack at 5000 K, held it at 3200 K for 4.5 ps, cooled it to 1400 K in 9 ps and then to 100 K, and relaxed it. r²SCAN in our DFT code at 500 eV (PAW, Γ point, dipole correction) then relaxed it for up to 12 steps, towards 0.12 eV/Å. Atoms tagged 0 stayed where the potentials put them, and those tagged 2 moved as one body. The undoped stacks' and crystalline oxides' values were calculated beforehand in our DFT code, with the same PAW files. A threshold shift is the vacuum step of a blank, which is the same stack with a layer of HfO₂, less this stack's. The learned potential is poor for open 4f shells, so it melted Y in place of Dy, and only the DFT relaxation tells the two apart. There Dy is trivalent, with its 4f electrons held in the core, so their levels are left out of the gap.", "check_against_measurements": "This method missed its check: for six elements, differences between mean shifts were 0.32 V off, where 0.25 was allowed and predicting no change gives 0.44. That supports a large change's direction, and not its size. The other quantities are unchecked. Measured with Dy alone, in other stacks: about −0.25 V from a 1 nm cap, of which an unknown share reached the interface (Van Elshocht et al., Journal of Vacuum Science and Technology B 27, 209, 2009). Measured with Sr alone, in other stacks: the most negative of five caps of unknown dose (Kirsch et al., Applied Physics Letters, 2008), whose shifts were 0.25 to 0.6 V in size (Sivasubramani et al., VLSI Symposium 2007).", "limits": "There is no silicon channel, gate metal or fixed charge, and the layer was put at the interface by hand. The potentials have no explicit long-range electrostatics. PET-MAD's energies favour large dipoles more than r²SCAN's do, so it probably exaggerates differences between layers. The slab's free faces can set its gap. The melt's height is fixed by an assumed volume for each oxide, which the added thickness mostly repeats.", "note": "This is one small glass. Its step scatters from glass to glass by 0.6 to 1.2 V, depending on the layer, so only the mean of many is a prediction. A state's shares are as our DFT code divides it among the atoms, and another division would give other shares.", "caution": "Some of these results are doubtful; see the notes after them.", "zero_of_the_shifts": "The blank only adds HfO₂ to HfO₂, which should shift nothing, yet its vacuum step lies 0.26 ± 0.05 V from that of the stack with no layer, for an unknown cause. So the zero of these shifts is unsure by about that much, and those from the blank were mostly more negative than the measured ones.", "threshold_shift_of_all_cells_V": {"mean": -0.905, "standard_error": 0.085, "cells": 127, "mean_from_the_stack_with_no_layer": -0.65}, "r2SCAN": {"vacuum_step_hafnia_less_silica_eV": -0.209, "slab_gap_eV": 4.118, "highest_filled_state_shares": {"O": 0.95, "Si": 0.0, "Hf": 0.04, "Dy": 0.0, "Sr": 0.0}, "lowest_empty_state_shares": {"O": 0.67, "Si": 0.18, "Hf": 0.03, "Dy": 0.05, "Sr": 0.06}, "threshold_shift_V": -0.893, "largest_force_left_eV_per_angstrom": 0.092, "dopants": {"Dy": {"effective_coordination_number": 4.91, "oxygen_bond_angstrom": 2.24, "share_of_its_oxygens_on_Si": 0.5, "share_of_its_oxygens_on_Hf": 0.44}, "Sr": {"effective_coordination_number": 4.85, "oxygen_bond_angstrom": 2.522, "share_of_its_oxygens_on_Si": 0.31, "share_of_its_oxygens_on_Hf": 0.62}}, "Si_O_Si_bridges": 44, "oxygens_on_one_Si": 8, "O_O_bonds": 0}, "structure_from_the_learned_potentials": {"cell_angstrom": [10.5, 10.5, 29.0], "elements": "O Si O Si O O Si Si O Si O Si O O O O Si O O O O Si Si O O O Si O O O O O Si O O O O Si O O O O Si O O Si Si Si O O O Si O O Si O O O O O O Si Si O O O O O Si Si Si Si O O O O O Hf O Hf O Hf O O O O Hf O O O Hf O O O Hf Hf O O O O O Hf O O O Hf O O O O O Hf Hf Hf Hf Hf Hf O O Hf O O O O Hf Hf O Hf O O Hf O Hf O O O O Hf Hf Hf O O O O O O Dy O Sr O O O Dy O O Dy Dy O Sr O Sr Sr", "tags": "110001111000001110101000011001101010100010010100000011001001111111111100121211121111221212211211111221221222122112122122212212122222111122121211111111111111111111", "positions_angstrom": [[7.228, 0.372, 18.033], [6.73, 0.472, 11.518], [5.775, 4.204, 5.524], [0.482, 7.724, 6.167], [7.397, 4.171, 7.534], [2.702, 3.668, 9.958], [3.933, 10.02, 11.983], [3.263, 7.869, 13.954], [6.238, 2.047, 11.576], [7.151, 4.893, 6.087], [1.87, 5.605, 8.403], [2.647, 4.184, 8.413], [4.549, 8.046, 6.425], [10.038, 4.964, 7.399], [7.361, 2.633, 9.588], [6.674, 4.888, 10.308], [6.312, 6.388, 9.82], [0.224, 9.252, 5.623], [7.524, 7.598, 9.759], [6.677, 8.81, 7.538], [5.514, 10.066, 12.129], [1.114, 0.074, 6.076], [10.056, 5.0, 5.768], [2.691, 8.866, 8.328], [0.391, 0.531, 7.444], [1.499, 5.316, 11.68], [2.632, 4.176, 11.499], [0.072, 7.45, 7.743], [1.223, 1.496, 5.294], [10.175, 5.923, 9.901], [0.624, 1.056, 12.241], [8.544, 4.627, 5.263], [2.268, 8.93, 9.871], [0.797, 4.043, 5.287], [2.089, 3.141, 12.626], [3.434, 2.932, 5.578], [7.019, 10.15, 10.049], [5.918, 7.465, 7.056], [4.088, 4.281, 7.678], [10.306, 6.548, 5.285], [3.339, 9.392, 13.386], [8.363, 1.619, 7.629], [0.286, 5.98, 8.423], [7.886, 0.103, 12.573], [2.669, 10.062, 6.129], [7.117, 3.397, 10.987], [9.507, 0.617, 8.251], [7.537, 9.067, 8.884], [5.611, 6.534, 8.348], [2.092, 7.518, 6.115], [8.942, 9.605, 8.356], [4.738, 3.371, 6.481], [9.89, 9.384, 11.283], [9.822, 1.118, 9.791], [7.131, 2.637, 8.018], [1.788, 3.089, 7.541], [10.0, 6.786, 12.363], [5.706, 2.26, 7.252], [6.842, 6.506, 6.119], [5.945, 5.784, 13.456], [3.633, 9.089, 10.723], [0.137, 0.225, 10.897], [4.834, 6.022, 12.34], [5.409, 6.897, 11.07], [3.481, 6.842, 12.754], [1.488, 7.66, 10.502], [3.276, 0.979, 11.958], [1.477, 10.3, 10.082], [2.059, 1.529, 12.896], [0.537, 6.523, 11.167], [1.808, 2.898, 5.903], [3.081, 8.616, 6.763], [1.797, 5.242, 19.996], [1.958, 9.123, 23.733], [8.946, 0.27, 20.064], [5.458, 9.121, 23.729], [4.013, 8.059, 17.704], [0.227, 6.648, 19.578], [7.418, 8.3, 18.403], [3.708, 2.724, 23.295], [2.051, 0.835, 20.039], [3.876, 1.499, 19.399], [5.652, 2.788, 19.538], [5.064, 5.304, 16.14], [3.711, 4.193, 21.904], [7.21, 4.192, 21.913], [5.408, 4.31, 18.162], [1.966, 6.68, 23.677], [9.344, 3.026, 15.671], [0.207, 4.196, 21.916], [7.207, 2.719, 23.3], [7.768, 8.218, 14.11], [5.7, 1.117, 14.773], [8.957, 6.679, 23.684], [3.664, 7.084, 19.638], [0.175, 1.521, 19.528], [6.047, 9.237, 16.227], [5.402, 8.087, 19.865], [3.65, 5.618, 18.241], [1.961, 3.872, 23.725], [7.212, 1.467, 21.714], [5.631, 9.418, 18.286], [3.716, 6.722, 21.719], [0.2, 1.47, 21.718], [1.928, 5.334, 16.319], [5.46, 5.311, 22.201], [0.205, 9.442, 21.919], [7.211, 6.72, 21.722], [8.49, 5.579, 15.605], [3.706, 9.441, 21.912], [8.956, 3.871, 23.733], [8.642, 4.13, 17.172], [1.865, 4.385, 18.102], [3.709, 7.973, 23.306], [3.522, 6.559, 16.407], [0.208, 7.975, 23.313], [8.958, 5.312, 22.209], [5.47, 0.253, 20.017], [5.459, 1.428, 23.665], [7.208, 7.972, 23.309], [3.707, 1.467, 21.713], [6.77, 3.282, 17.016], [7.21, 9.439, 21.915], [5.459, 6.677, 23.679], [8.986, 9.651, 18.074], [0.206, 2.724, 23.303], [3.562, 3.117, 18.19], [5.459, 0.055, 22.196], [0.21, 6.722, 21.727], [8.956, 9.123, 23.737], [1.956, 0.059, 22.202], [5.455, 3.87, 23.726], [7.09, 6.74, 19.629], [4.16, 0.367, 17.732], [8.896, 5.914, 20.168], [8.863, 2.758, 18.976], [1.956, 1.432, 23.67], [8.956, 0.059, 22.203], [7.298, 1.641, 19.554], [1.961, 5.312, 22.203], [10.021, 7.948, 18.26], [8.954, 1.429, 23.676], [1.888, 7.846, 19.694], [5.459, 5.49, 20.03], [7.128, 5.544, 18.033], [2.26, 1.19, 14.453], [4.203, 10.48, 15.545], [0.925, 2.669, 18.078], [0.416, 1.282, 16.073], [0.192, 0.176, 18.15], [2.064, 7.64, 14.984], [4.157, 4.599, 11.879], [8.337, 8.293, 12.067], [9.218, 9.864, 16.108], [10.412, 5.266, 18.001], [6.655, 6.89, 15.392], [7.465, 10.257, 14.871], [8.07, 3.722, 12.207], [10.412, 7.106, 16.051], [4.528, 7.725, 14.949], [9.779, 4.41, 13.621], [6.19, 3.446, 14.578]]}, "structure_after_r2SCAN": {"cell_angstrom": [10.5, 10.5, 29.0], "elements": "O Si O Si O O Si Si O Si O Si O O O O Si O O O O Si Si O O O Si O O O O O Si O O O O Si O O O O Si O O Si Si Si O O O Si O O Si O O O O O O Si Si O O O O O Si Si Si Si O O O O O Hf O Hf O Hf O O O O Hf O O O Hf O O O Hf Hf O O O O O Hf O O O Hf O O O O O Hf Hf Hf Hf Hf Hf O O Hf O O O O Hf Hf O Hf O O Hf O Hf O O O O Hf Hf Hf O O O O O O Dy O Sr O O O Dy O O Dy Dy O Sr O Sr Sr", "tags": "110001111000001110101000011001101010100010010100000011001001111111111100121211121111221212211211111221221222122112122122212212122222111122121211111111111111111111", "positions_angstrom": [[7.01, 0.748, 17.696], [6.653, 0.54, 11.424], [5.775, 4.204, 5.524], [0.482, 7.724, 6.167], [7.397, 4.171, 7.534], [2.719, 3.727, 9.967], [3.877, 10.189, 11.87], [3.107, 8.079, 13.762], [6.097, 2.08, 11.4], [7.151, 4.893, 6.087], [1.87, 5.605, 8.403], [2.647, 4.184, 8.413], [4.549, 8.046, 6.425], [10.038, 4.964, 7.399], [7.436, 2.707, 9.577], [6.598, 4.92, 10.299], [6.303, 6.426, 9.814], [0.224, 9.252, 5.623], [7.537, 7.608, 9.749], [6.677, 8.81, 7.538], [5.453, 10.153, 12.1], [1.114, 0.074, 6.076], [10.056, 5.0, 5.768], [2.691, 8.866, 8.328], [0.391, 0.531, 7.444], [1.476, 5.436, 11.642], [2.614, 4.305, 11.486], [0.072, 7.45, 7.743], [1.223, 1.496, 5.294], [10.15, 5.958, 9.89], [0.592, 1.164, 12.179], [8.544, 4.627, 5.263], [2.234, 8.996, 9.848], [0.797, 4.043, 5.287], [2.035, 3.276, 12.587], [3.434, 2.932, 5.578], [6.963, 10.169, 9.993], [5.918, 7.465, 7.056], [4.088, 4.281, 7.678], [10.306, 6.548, 5.285], [3.171, 9.603, 13.224], [8.363, 1.619, 7.629], [0.286, 5.98, 8.423], [7.823, 0.216, 12.466], [2.669, 10.062, 6.129], [7.023, 3.432, 10.961], [9.507, 0.617, 8.251], [7.537, 9.067, 8.884], [5.611, 6.534, 8.348], [2.092, 7.518, 6.115], [8.942, 9.605, 8.356], [4.738, 3.371, 6.481], [9.865, 9.446, 11.334], [9.782, 1.144, 9.776], [7.131, 2.637, 8.018], [1.788, 3.089, 7.541], [9.931, 6.885, 12.331], [5.706, 2.26, 7.252], [6.842, 6.506, 6.119], [5.9, 6.062, 13.4], [3.623, 9.222, 10.634], [0.099, 0.272, 10.89], [4.771, 6.209, 12.293], [5.374, 7.01, 10.993], [3.399, 7.05, 12.576], [1.432, 7.748, 10.478], [3.246, 1.162, 11.824], [1.425, 10.355, 10.047], [2.026, 1.668, 12.792], [0.485, 6.616, 11.146], [1.808, 2.898, 5.903], [3.081, 8.616, 6.763], [1.542, 5.67, 19.719], [1.702, 9.552, 23.432], [8.671, 0.678, 19.753], [5.202, 9.55, 23.428], [3.809, 8.373, 17.405], [-0.022, 7.048, 19.271], [7.207, 8.718, 18.187], [3.453, 3.152, 22.994], [1.807, 1.206, 19.773], [3.632, 1.859, 19.144], [5.34, 3.164, 19.39], [4.811, 5.49, 15.947], [3.455, 4.622, 21.603], [6.954, 4.621, 21.612], [5.132, 4.666, 17.996], [1.711, 7.109, 23.376], [9.095, 3.292, 15.582], [-0.048, 4.625, 21.615], [6.951, 3.148, 22.998], [7.81, 8.394, 14.157], [5.571, 1.432, 14.609], [8.701, 7.108, 23.383], [3.377, 7.497, 19.34], [-0.071, 1.897, 19.278], [5.848, 9.501, 15.98], [5.146, 8.468, 19.596], [3.362, 5.969, 18.013], [1.706, 4.3, 23.424], [6.956, 1.896, 21.412], [5.408, 9.782, 18.043], [3.46, 7.15, 21.418], [-0.056, 1.899, 21.417], [1.734, 5.512, 16.014], [5.205, 5.739, 21.9], [-0.05, 9.87, 21.618], [6.955, 7.148, 21.421], [8.297, 5.809, 15.399], [3.45, 9.87, 21.611], [8.7, 4.299, 23.432], [8.501, 4.495, 17.039], [1.614, 4.728, 17.846], [3.453, 8.401, 23.004], [3.279, 6.788, 16.156], [-0.048, 8.404, 23.011], [8.702, 5.74, 21.908], [5.251, 0.636, 19.715], [5.203, 1.856, 23.364], [6.952, 8.4, 23.008], [3.451, 1.895, 21.412], [6.636, 3.556, 17.112], [6.954, 9.868, 21.614], [5.203, 7.106, 23.377], [8.781, 10.044, 17.852], [-0.05, 3.152, 23.002], [3.323, 3.473, 17.946], [5.203, 0.484, 21.895], [-0.046, 7.151, 21.426], [8.7, 9.551, 23.436], [1.7, 0.487, 21.901], [5.199, 4.298, 23.424], [6.838, 7.137, 19.335], [3.936, 0.718, 17.466], [8.635, 6.299, 19.836], [8.696, 3.184, 18.834], [1.7, 1.86, 23.368], [8.7, 0.488, 21.902], [7.034, 2.088, 19.179], [1.705, 5.741, 21.902], [9.757, 8.299, 17.914], [8.698, 1.857, 23.375], [1.62, 8.274, 19.358], [5.233, 5.87, 19.734], [6.81, 6.053, 17.632], [2.197, 1.338, 14.348], [4.039, 10.772, 15.333], [0.68, 3.02, 17.811], [0.265, 1.583, 15.866], [0.004, 0.518, 17.932], [1.861, 7.857, 14.73], [4.124, 4.749, 11.898], [8.251, 8.392, 12.096], [9.085, 10.232, 15.882], [10.195, 5.629, 17.731], [6.459, 7.142, 15.423], [7.297, 10.528, 14.726], [7.874, 3.746, 12.257], [10.022, 7.662, 15.596], [4.359, 7.916, 14.756], [9.625, 4.615, 13.584], [6.163, 3.725, 14.552]]}, "notes_on_the_results": {"known_limit": "Where our DFT code holds a lanthanide's 4f shell in the core, it uses pslibrary's PAW files with an added f projector. That projector was set by agreement with VASP, so a repeat in VASP isn't wholly independent. "}, "run_times": ["melt and quench of 2 cells with the learned potential PET-MAD, 64 runs (162 atoms): 2,756 to 5,917 s each on 4 vCPUs (AMD EPYC, Intel Xeon).", "r²SCAN relaxation in our DFT code, 128 runs (162 atoms): 117 to 657 s each on 16 vCPUs (AMD EPYC, Intel Xeon).", "HSE06 single point in our DFT code, 3 runs (162 atoms): 577 to 1,061 s each on 16 vCPUs (AMD EPYC, Intel Xeon)."]}